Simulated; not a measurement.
{"formula": "ZrTa4Ir5", "space_group": "P4/mmm", "property": "electric field gradients and quadrupole couplings", "method": {"name": "r²SCAN", "program": "dft", "known_error": "In our tests on 74 crystals, 83 quadrupole couplings of various elements lay typically 10% from the measured ones, and within 25% four times in five, though small ones can be far off."}, "notes": ["Spin–orbit coupling is left out, which can move the gradients at and beside Ta and Ir. In our tests it moved some heavy elements' by next to nothing, and Bi's in Bi₂Se₃ by over half."], "caution": "Some of these results are doubtful; see the notes after them.", "structure": {"cell": {"a": 2.906, "c": 19.143}, "sites": [["Zr", "1a", 0, 0, 0], ["Ta", "2g", 0, 0, 0.2016], ["Ta", "2g", 0, 0, 0.4007], ["Ir", "1d", 0.5, 0.5, 0.5], ["Ir", "2h", 0.5, 0.5, 0.1068], ["Ir", "2h", 0.5, 0.5, 0.3006]], "relaxed_in": "r²SCAN", "starting_structure": "a calculated one from the Alexandria database"}, "values": {"sites": null}, "ground_state": {"method": "r²SCAN", "program": "dft", "energy_above_hull_meV_per_atom": 56, "magnetic_order": "none"}, "notes_on_the_results": {"notes": ["The gradients are for atoms at rest. Vzz is the tensor's principal value of largest size, in 10²¹ V/m², and η its asymmetry. C_Q is the size of eQVzz/h, for ¹⁹¹Ir, which has spin 3/2 and Q = +816 mb (Stone, IAEA, INDC(NDS)-0833, 2021). A site's number counts its element's sites in the structure's order. None is given as a value, since a gradient at Ir didn't settle.", "At Ir1, Vzz = −3.71 along c and η = 0, so ¹⁹¹Ir has C_Q = 73.3 MHz and its NQR line at 36.6 MHz.", "At Ir2, Vzz = +9.09 along c and η = 0, so ¹⁹¹Ir has C_Q = 179 MHz and its NQR line at 89.7 MHz. A coarser mesh of k-points changes it by 9%.", "The gradient at Ir3 didn't settle, since its Vzz of about +1.07 changes by 0.30 on a coarser mesh of k-points.", "By Löwdin's projections, Ir1's d orbitals hold 7.91 electrons, and dxy + dx²−y² − (dxz + dyz)/2 − dz² is −0.02, with z along the axis of Vzz; Ir2's d orbitals hold 7.94 electrons, and dxy + dx²−y² − (dxz + dyz)/2 − dz² is −0.02, with z along the axis of Vzz. These counts move charge from anions to cations, so they compare only between sites with like neighbours, and to about 0.03 electron. A positive imbalance makes Vzz more positive, but uneven p orbitals, which aren't counted, often outweigh it.", "Vzz at other sites: Zr −7.67, Ta1 +4.39, Ta2 +4.78.", "At another element's site that isn't called unsure, a coarser mesh of k-points may change the gradient by up to a quarter, or by 0.04 × 10²¹ V/m² where it is small."]}, "run_times": {"this_property": ["r²SCAN single point with electric field gradients (10 atoms, 2,352 k-points, 800 eV cutoff): 1.8 min on 16 vCPUs (Intel Xeon).", "r²SCAN single point with electric field gradients (10 atoms, 1,156 k-points, 800 eV cutoff): 7.8 min on 4 vCPUs (Intel Xeon).", "r²SCAN single point (10 atoms, 576 k-points): 67 s on 4 vCPUs (Intel Xeon).", "Together these used 64 vCPU-minutes."]}}